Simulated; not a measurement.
{"formula": "Sr2Cu(HSeO3)2(SeO3)2", "space_group": "P-1", "property": "altermagnetism and spin splitting", "method": {"name": "r²SCAN+U (U = 3 eV on Cu)", "program": "dft", "known_error": "Its classing of a given order agreed with a second analysis for all 137 antiferromagnets in our tests, so it is as sure as the calculated order and structure."}, "notes": ["In the calculated order, spins are opposed in all of the Cu–Cu pairs at 5.28 Å and in none at 6.99 Å. The real crystal's pattern can be another.", "The remaining notes are on the crystal's structure and ground state.", "In our tests on ten oxides and oxychlorides of divalent Cu, the gap in r²SCAN with a U missed measured ones by 0.4 eV on average, and was from 1.0 too narrow to 0.4 too wide.", "r²SCAN+U can choose the wrong magnetic order, or give one to a crystal that really has none."], "caution": "The crystal's structure or ground state is in some doubt; see the notes after the results.", "structure": {"cell": {"a": 5.277, "b": 6.988, "c": 9.129, "alpha": 67.13, "beta": 75.51, "gamma": 80.35}, "sites": [["Sr", "2i", 0.1692, 0.192, 0.559], ["Cu", "1a", 0, 0, 0], ["H", "2i", 0.37, 0.5948, 0.2422], ["Se", "2i", 0.1956, 0.5479, 0.7789], ["Se", "2i", 0.3999, 0.0325, 0.1856], ["O", "2i", 0.1265, 0.532, 0.6154], ["O", "2i", 0.1322, 0.7973, 0.757], ["O", "2i", 0.2045, 0.8663, 0.1707], ["O", "2i", 0.3059, 0.1146, 0.8374], ["O", "2i", 0.3357, 0.9614, 0.3884], ["O", "2i", 0.4468, 0.4497, 0.2789]], "relaxed_in": "r²SCAN+U (U = 3 eV on Cu)", "starting_structure": "a calculated one from the Materials Project"}, "values": {"is_altermagnet": false, "largest_spin_moment_within_a_sphere_μB": 0.7}, "ground_state": {"method": "r²SCAN+U", "program": "dft", "energy_above_hull_meV_per_atom": 0, "magnetic_order": "antiferromagnetic"}, "notes_on_the_results": {"notes": ["It isn't an altermagnet, since a translation takes one spin's atoms to the other's, which makes the two spins' bands the same at every k-point. None of the orders that were searched is one.", "The remaining notes are on the crystal's structure and ground state.", "Learned potentials relaxed some other structures of this formula and put them higher, and DFT didn't calculate them, so one may still be lower."]}}